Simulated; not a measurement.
{"formula": "LaInGa2", "space_group": "P4/mmm", "property": "electric field gradients and quadrupole couplings", "method": {"name": "r²SCAN", "program": "dft", "known_error": "In our tests on 74 crystals, 83 quadrupole couplings of various elements lay typically 10% from the measured ones, and within 25% four times in five, though small ones can be far off."}, "notes": ["The gradients are for atoms at rest. Vzz is the tensor's principal value of largest size. A coupling is the size of eQVzz/h, for the isotope's tabulated quadrupole moment Q (Stone, IAEA, INDC(NDS)-0833, 2021).", "Spin–orbit coupling is left out, which can move the gradients at and beside In. In our tests it moved some heavy elements' by next to nothing, and Bi's in Bi₂Se₃ by over half."], "caution": "Some of these results are doubtful; see the notes after them.", "values": {"sites": {"La": {"Vzz_1e21_V_per_m2": -4.04, "asymmetry": 0.0, "isotope": "139La", "quadrupole_coupling_size_MHz": 20.1, "highest_NQR_line_MHz": 4.32}, "In": {"Vzz_1e21_V_per_m2": 10.5, "asymmetry": 0.0, "isotope": "115In", "quadrupole_coupling_size_MHz": 195, "highest_NQR_line_MHz": 32.5}, "Ga": {"Vzz_1e21_V_per_m2": 7.25, "asymmetry": 0.17, "Vzz_axis": "at right angles to c", "isotope": "69Ga", "quadrupole_coupling_size_MHz": 30.0, "highest_NQR_line_MHz": 15.1}}}, "structure": {"cell": {"a": 4.646, "c": 4.394}, "sites": [["La", "1a", 0, 0, 0], ["In", "1c", 0.5, 0.5, 0], ["Ga", "2e", 0, 0.5, 0.5]], "relaxed_in": "r²SCAN", "starting_structure": "a calculated one from the Alexandria database"}, "ground_state": {"method": "r²SCAN", "program": "dft", "energy_above_hull_meV_per_atom": 158, "magnetic_order": "none"}, "notes_on_the_results": {"notes": ["By Löwdin's projections, Ga's p orbital along the axis of Vzz holds 0.53 electrons, and the two across it 0.68 each on average. These counts move charge from anions to cations, so they compare only between sites with like neighbours, and to about 0.03 electron. In our tests an imbalance of under 0.2 electron followed the gradient poorly.", "At La and In, a coarser mesh of k-points may change the gradient by up to a quarter, or by 0.04 × 10²¹ V/m² where it is small."]}, "run_times": {"this_property": ["r²SCAN single point with electric field gradients (4 atoms, 10,404 k-points): 15 s on 16 vCPUs (AMD EPYC).", "r²SCAN single point with electric field gradients (4 atoms, 4,056 k-points): 45 s on 4 vCPUs (Intel Xeon).", "r²SCAN single point (4 atoms, 2,156 k-points): 14 s on 4 vCPUs (AMD EPYC).", "Together these used 7.9 vCPU-minutes."]}}